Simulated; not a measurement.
{"formula": "Sr2MgH6", "space_group": "P-3m1", "property": "infrared spectrum", "method": {"name": "r²SCAN, from the harmonic vibrations at Γ and the Born charges", "program": "dft", "known_error": "In our tests of r²SCAN on 200 measured infrared and Raman lines of 41 crystals, half of the frequencies were within 1.6% and nine in ten within 7%, soft ones worst, but no intensity was compared with a measurement."}, "notes": ["By symmetry, the optical modes are 3A1g + 4Eg, seen in Raman spectra alone; 3A2u + 4Eu, seen in infrared spectra alone; and A1u + A2g, seen in neither.", "Only a few kinds of bond are examined in naming a mode's motion, so it may also stretch others.", "The lines are at their harmonic, transverse frequencies, and a negative one is imaginary. Stability away from Γ wasn't calculated. Intensities are areas, averaged over directions and for a mole of the formula as it's written. A relative one has the largest as 100, and is null where symmetry forbids the line. Brackets give the direction of the field that is absorbed. Only the main shares of the kinetic energy are given.", "The remaining notes are on the crystal's structure and ground state.", "The gap in r²SCAN is typically 20 to 30% too narrow, by our tests."], "caution": "Some of these results are doubtful; see the notes after them.", "structure": {"cell": {"a": 5.471, "c": 4.187}, "sites": [["Sr", "2d", "1/3", "2/3", 0.2636], ["Mg", "1a", 0, 0, 0], ["H", "6i", 0.1767, 0.8233, 0.7652]], "relaxed_in": "r²SCAN", "starting_structure": "a calculated one from the Materials Project"}, "values": {"infrared_active_lines": 7, "strongest_line_cm-1": null, "as_calculated_for_the_unstable_structure": {"strongest_line_cm-1": 560, "its_intensity_km_per_mol": 9387, "total_intensity_km_per_mol": 19132, "highest_polar_longitudinal_frequency_cm-1": 1255, "lines": [{"frequency_cm-1": -216, "symmetry": "A2g", "relative_intensity": null, "raman_active": false, "kinetic_energy": "H 100%", "motion": "turns MgH₆ groups"}, {"frequency_cm-1": 117, "symmetry": "Eg", "relative_intensity": null, "raman_active": true, "kinetic_energy": "Sr 99%"}, {"frequency_cm-1": 129, "symmetry": "A1g", "relative_intensity": null, "raman_active": true, "kinetic_energy": "Sr 100%"}, {"frequency_cm-1": 176, "symmetry": "A2u (∥ c)", "relative_intensity": 0, "raman_active": false, "kinetic_energy": "Mg 84%", "motion": "shifts MgH₆ groups"}, {"frequency_cm-1": 235, "symmetry": "Eu (⊥ c)", "relative_intensity": 14, "raman_active": false, "kinetic_energy": "Mg 69%, H 17%", "motion": "shifts MgH₆ groups"}, {"frequency_cm-1": 560, "symmetry": "Eu (⊥ c)", "relative_intensity": 100, "raman_active": false, "kinetic_energy": "H 82%, Mg 18%", "motion": "bends MgH₆ groups"}, {"frequency_cm-1": 630, "symmetry": "Eg", "relative_intensity": null, "raman_active": true, "kinetic_energy": "H 100%", "motion": "turns MgH₆ groups"}, {"frequency_cm-1": 639, "symmetry": "A2u (∥ c)", "relative_intensity": 60, "raman_active": false, "kinetic_energy": "H 96%", "motion": "bends MgH₆ groups"}, {"frequency_cm-1": 671, "symmetry": "A1u", "relative_intensity": null, "raman_active": false, "kinetic_energy": "H 100%", "motion": "bends MgH₆ groups"}, {"frequency_cm-1": 824, "symmetry": "Eu (⊥ c)", "relative_intensity": 5, "raman_active": false, "kinetic_energy": "H 100%", "motion": "bends MgH₆ groups"}, {"frequency_cm-1": 841, "symmetry": "Eg", "relative_intensity": null, "raman_active": true, "kinetic_energy": "H 100%", "motion": "bends MgH₆ groups"}, {"frequency_cm-1": 948, "symmetry": "A1g", "relative_intensity": null, "raman_active": true, "kinetic_energy": "H 100%", "motion": "bends MgH₆ groups"}, {"frequency_cm-1": 1029, "symmetry": "Eg", "relative_intensity": null, "raman_active": true, "kinetic_energy": "H 100%", "motion": "stretches Mg–H antisymmetrically"}, {"frequency_cm-1": 1171, "symmetry": "Eu (⊥ c)", "relative_intensity": 16, "raman_active": false, "kinetic_energy": "H 99%", "motion": "stretches Mg–H antisymmetrically"}, {"frequency_cm-1": 1180, "symmetry": "A2u (∥ c)", "relative_intensity": 9, "raman_active": false, "kinetic_energy": "H 99%", "motion": "stretches Mg–H antisymmetrically"}, {"frequency_cm-1": 1323, "symmetry": "A1g", "relative_intensity": null, "raman_active": true, "kinetic_energy": "H 100%", "motion": "stretches Mg–H symmetrically"}]}}, "ground_state": {"method": "r²SCAN", "program": "dft", "energy_above_hull_meV_per_atom": 5, "magnetic_order": "none"}, "notes_on_the_results": {"notes": ["No line or strength counts as a value, since the structure is unstable.", "The Born charges, as means over directions and each element's atoms, are 2.24 for Sr, 1.67 for Mg and −1.03 for H.", "An imaginary frequency means that in r²SCAN the crystal would distort along that vibration. Moving the atoms along the vibration at 216i cm⁻¹ would lower the space group to P-3."]}, "run_times": {"this_property": ["r²SCAN DFPT Γ-point phonons, permittivity and Born charges with their ground state (9 atoms, 150 k-points, further k-points of its own for the field's response): 10 s on 16 vCPUs (AMD EPYC)."]}}